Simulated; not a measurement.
{"material": "Ta(110) on SiO₂(101) (α-cristobalite structure)", "family": "metal films on ceramics with which they would react", "design": {"metal": "Ta(110)", "substrate": "cristobalite-SiO2(101)"}, "interface": "Ta(110) on SiO₂(101) (α-cristobalite structure)", "metal_structure": "bcc", "model": "A clean film on a clean face, at 0 K. It is strained to a common cell with at least six of its atoms to a layer, and never to a smaller one or a multiple of that, even where the two lattices match, so it usually meets the face at many different sites. The work of adhesion is the work to part them, or twice the metal's surface energy if that is less. The contact angle follows from it by the Young–Dupré equation.", "method": "r²SCAN+rVV10 with PAW, in the DFT code. The learned potential PET-MAD searched for the face's reconstruction and the film's placing, and DFT relaxed the lowest that it found, with the ceramic's lower half held and the film's outer layers rigid. There is no dipole correction. The search had left different reconstructions on the slab's top and its underside, and the film was laid on each. The first is the top's, and the second is the underside's, copied to the top. The work is counted from the more stable interface, which is the second, to the lower of the two bare slabs and of the two free films. The structures, the distances and the work before the sides relax are that interface's. The ceramic's surface energy is that of a slab with the lower of those two reconstructions on both sides, by r²SCAN+rVV10, with its own PAW datasets and a smooth cutoff centred on 540 eV. Each material's crystal, the ceramic's surface energy and the metal's were calculated once beforehand, and aren't among this design's timed runs. The crystals are from the DFT code, and a surface energy whose method isn't given above is from the DFT code.", "check_against_measurements": {"summary": "This method failed its check. On 45 pairs that would react, changes in the work of adhesion were 1.3 J/m² from those of liquid drops, mostly read at second hand, where 0.45 was allowed and predicting none gives 0.94. Under half of the large changes had the right sign. The drops' works were divided by 0.78, for temperature. A real drop lies on the products of its reaction, while this film lies on the unreacted crystal. The angle was not scored, and the height and any barrier are unchecked.", "properties": {}}, "caution": "Some of these results are doubtful; see the notes after them.", "work_of_adhesion_J_per_m2": null, "work_to_part_J_per_m2": null, "work_to_part_before_sides_relax_J_per_m2": null, "work_to_part_by_PET_MAD_J_per_m2": null, "given_back_as_sides_relax_J_per_m2": null, "contact_angle_degrees": null, "metal_surface_energy_J_per_m2": 2.86, "ceramic_surface_energy_mean_of_both_faces_J_per_m2": 0.78, "first_layer_above_highest_ceramic_atom_angstrom": null, "first_layer_to_nearest_ceramic_atom": null, "in_the_top_angstrom_of_a_cell_of_the_bare_face": "1 O, for the reconstruction under the film", "area_angstrom2": 81.6, "film_principal_strains": [0.0164, -0.0491], "angle_as_laid_between_film_shortest_in_plane_bond_and_face_shortest_repeat_degrees": 15.8, "k_mesh": [3, 3, 1], "electron_barrier_with_HSE06_edges_eV": null, "ceramic_HSE06_gap_on_its_mesh_eV": 7.63, "barrier_range_over_the_middle_atoms_eV": null, "barrier_definition": "The bulk's HSE06 conduction edge, lined up on the electrostatic potential at the slab's middle atoms, less the slab's r²SCAN+rVV10 Fermi level. The range is the span of those atoms' line-ups. That span is between single sites of a thin, relaxed slab, and isn't the mean's error. In 173 test designs the innermost atoms alone moved the mean by at most about 0.25 eV.", "crystals": ["SiO₂ is indexed in P41212, with a = 4.897 Å, c = 6.746 Å, as DFT relaxed it. It started from the Crystallography Open Database's entry 9009686, which PET-MAD relaxed first."], "structure_relaxed_by_PET_MAD": {"cell_angstrom": [[-8.336, 0.0, 0.0], [0.0, -9.794, 0.0], [0.0, 0.0, 36.15]], "elements": ["O", "O", "O", "O", "Si", "Si", "O", "O", "Si", "Si", "O", "O", "O", "O", "Si", "Si", "O", "O", "Si", "Si", "O", "O", "O", "O", "O", "O", "O", "O", "Si", "Si", "O", "O", "Si", "Si", "O", "O", "O", "O", "Si", "Si", "O", "O", "Si", "Si", "O", "O", "O", "O", "O", "O", "O", "O", "Si", "Si", "O", "O", "Si", "Si", "O", "O", "O", "O", "Si", "Si", "O", "O", "Si", "Si", "O", "O", "O", "O", "O", "O", "O", "O", "Si", "Si", "O", "O", "Si", "Si", "O", "O", "O", "O", "Si", "Si", "O", "O", "Si", "Si", "O", "O", "O", "O", "Ta", "Ta", "Ta", "Ta", "Ta", "Ta", "Ta", "Ta", "Ta", "Ta", "Ta", "Ta", "Ta", "Ta", "Ta", "Ta", "Ta", "Ta", "Ta", "Ta", "Ta", "Ta", "Ta", "Ta", "Ta", "Ta", "Ta", "Ta", "Ta", "Ta", "Ta", "Ta", "Ta", "Ta", "Ta", "Ta", "Ta", "Ta", "Ta", "Ta", "Ta", "Ta", "Ta", "Ta"], "positions_angstrom": [[-5.527, -2.092, 5.5], [-5.527, -6.988, 5.5], [-7.74, -3.398, 6.55], [-7.74, -8.296, 6.55], [-0.417, -3.938, 7.697], [-0.417, -8.835, 7.697], [-0.844, -0.573, 7.425], [-0.844, -5.47, 7.425], [-4.929, -1.136, 6.72], [-4.929, -6.033, 6.72], [-5.401, -4.517, 6.678], [-5.401, -9.414, 6.678], [-5.673, -2.089, 7.857], [-5.673, -6.986, 7.857], [-6.161, -3.112, 6.639], [-6.161, -8.008, 6.639], [-1.748, -3.034, 7.692], [-1.748, -7.931, 7.692], [-2.122, -1.474, 7.845], [-2.122, -6.371, 7.845], [-3.333, -1.141, 6.838], [-3.333, -6.038, 6.838], [-7.99, -3.81, 9.103], [-7.99, -8.707, 9.103], [-2.543, -1.165, 9.364], [-2.543, -6.062, 9.364], [-5.753, -3.881, 10.438], [-5.753, -8.778, 10.438], [-7.338, -4.156, 10.53], [-7.338, -9.053, 10.53], [-7.6, -0.81, 10.88], [-7.6, -5.707, 10.88], [-2.906, -1.03, 10.928], [-2.906, -5.927, 10.928], [-3.278, -4.384, 11.217], [-3.278, -9.28, 11.217], [-4.184, -1.937, 11.312], [-4.184, -6.834, 11.312], [-4.594, -3.488, 11.488], [-4.594, -8.385, 11.488], [-8.035, -3.246, 11.67], [-8.035, -8.143, 11.67], [-0.061, -1.706, 11.965], [-0.061, -6.602, 11.965], [-1.648, -1.459, 11.833], [-1.648, -6.356, 11.833], [-5.09, -3.705, 13.019], [-5.152, -8.664, 12.996], [-7.93, -1.338, 13.471], [-7.987, -6.202, 13.483], [-3.107, -3.834, 14.819], [-3.063, -8.735, 14.568], [-4.672, -4.085, 14.513], [-4.649, -9.008, 14.476], [-4.932, -0.755, 14.883], [-5.01, -5.645, 14.765], [-0.127, -1.0, 14.943], [-0.174, -5.913, 14.972], [-0.568, -4.364, 15.204], [-0.525, -9.233, 15.06], [-1.428, -1.879, 15.336], [-1.471, -6.803, 15.366], [-1.796, -3.417, 15.638], [-1.811, -8.372, 15.494], [-5.532, -3.218, 15.58], [-5.427, -8.104, 15.578], [-5.723, -1.664, 15.953], [-5.73, -6.552, 15.878], [-7.287, -1.308, 16.009], [-7.31, -6.289, 15.99], [-2.038, -3.512, 17.254], [-2.165, -8.689, 17.049], [-5.13, -1.412, 17.447], [-5.127, -6.156, 17.332], [-1.422, -3.755, 19.844], [-1.476, -8.437, 19.582], [-2.576, -3.93, 18.697], [-2.656, -8.864, 18.549], [-3.052, -0.592, 18.884], [-2.961, -5.493, 18.724], [-6.987, -0.78, 19.993], [-6.834, -5.688, 19.836], [-7.422, -4.577, 18.773], [-7.5, -9.623, 18.753], [-7.715, -2.194, 20.133], [-7.591, -7.09, 19.758], [-8.169, -3.707, 19.95], [-8.24, -8.542, 19.746], [-3.86, -3.037, 19.135], [-3.93, -7.932, 18.875], [-4.361, -1.526, 18.838], [-4.295, -6.381, 18.668], [-5.401, -1.012, 20.01], [-5.258, -5.897, 19.898], [-7.423, -4.732, 21.102], [-7.733, -9.477, 21.072], [-8.236, -9.36, 23.272], [-10.564, -11.092, 23.655], [-9.108, -6.721, 23.676], [-11.337, -8.451, 23.602], [-13.567, -10.232, 23.645], [-7.579, -12.008, 23.723], [-9.925, -3.999, 23.655], [-12.153, -5.788, 23.583], [-6.05, -7.518, 23.681], [-12.915, -3.136, 23.647], [-6.928, -4.868, 23.286], [-6.818, -9.783, 25.865], [-9.096, -11.58, 25.922], [-7.579, -7.117, 25.894], [-9.825, -8.895, 25.864], [-12.118, -10.672, 25.911], [-6.056, -2.656, 25.919], [-8.339, -4.451, 25.868], [-10.627, -6.227, 25.903], [-12.867, -8.007, 25.906], [-11.376, -3.559, 25.91], [-13.663, -5.341, 25.856], [-8.337, -9.343, 28.32], [-10.611, -11.124, 28.32], [-9.095, -6.672, 28.32], [-11.369, -8.453, 28.32], [-13.642, -10.234, 28.32], [-7.58, -12.014, 28.32], [-9.853, -4.001, 28.32], [-12.126, -5.782, 28.32], [-6.064, -7.563, 28.32], [-12.884, -3.111, 28.32], [-6.822, -4.892, 28.32], [-6.822, -9.788, 30.65], [-9.095, -11.569, 30.65], [-7.58, -7.118, 30.65], [-9.853, -8.898, 30.65], [-12.126, -10.679, 30.65], [-6.064, -2.666, 30.65], [-8.337, -4.446, 30.65], [-10.611, -6.227, 30.65], [-12.884, -8.008, 30.65], [-11.369, -3.556, 30.65], [-13.642, -5.337, 30.65]]}, "structure_relaxed_by_DFT": {"cell_angstrom": [[-8.336, 0.0, 0.0], [0.0, -9.794, 0.0], [0.0, 0.0, 36.15]], "elements": ["O", "O", "O", "O", "Si", "Si", "O", "O", "Si", "Si", "O", "O", "O", "O", "Si", "Si", "O", "O", "Si", "Si", "O", "O", "O", "O", "O", "O", "O", "O", "Si", "Si", "O", "O", "Si", "Si", "O", "O", "O", "O", "Si", "Si", "O", "O", "Si", "Si", "O", "O", "O", "O", "O", "O", "O", "O", "Si", "Si", "O", "O", "Si", "Si", "O", "O", "O", "O", "Si", "Si", "O", "O", "Si", "Si", "O", "O", "O", "O", "O", "O", "O", "O", "Si", "Si", "O", "O", "Si", "Si", "O", "O", "O", "O", "Si", "Si", "O", "O", "Si", "Si", "O", "O", "O", "O", "Ta", "Ta", "Ta", "Ta", "Ta", "Ta", "Ta", "Ta", "Ta", "Ta", "Ta", "Ta", "Ta", "Ta", "Ta", "Ta", "Ta", "Ta", "Ta", "Ta", "Ta", "Ta", "Ta", "Ta", "Ta", "Ta", "Ta", "Ta", "Ta", "Ta", "Ta", "Ta", "Ta", "Ta", "Ta", "Ta", "Ta", "Ta", "Ta", "Ta", "Ta", "Ta", "Ta", "Ta"], "positions_angstrom": [[-5.527, -2.092, 5.5], [-5.527, -6.988, 5.5], [-7.74, -3.398, 6.55], [-7.74, -8.296, 6.55], [-0.417, -3.938, 7.697], [-0.417, -8.835, 7.697], [-0.844, -0.573, 7.425], [-0.844, -5.47, 7.425], [-4.929, -1.136, 6.72], [-4.929, -6.033, 6.72], [-5.401, -4.517, 6.678], [-5.401, -9.414, 6.678], [-5.673, -2.089, 7.857], [-5.673, -6.986, 7.857], [-6.161, -3.112, 6.639], [-6.161, -8.008, 6.639], [-1.748, -3.034, 7.692], [-1.748, -7.931, 7.692], [-2.122, -1.474, 7.845], [-2.122, -6.371, 7.845], [-3.333, -1.141, 6.838], [-3.333, -6.038, 6.838], [-7.99, -3.81, 9.103], [-7.99, -8.707, 9.103], [-2.543, -1.165, 9.364], [-2.543, -6.062, 9.364], [-5.753, -3.881, 10.438], [-5.753, -8.778, 10.438], [-7.338, -4.156, 10.53], [-7.338, -9.053, 10.53], [-7.6, -0.81, 10.88], [-7.6, -5.707, 10.88], [-2.906, -1.03, 10.928], [-2.906, -5.927, 10.928], [-3.278, -4.384, 11.217], [-3.278, -9.28, 11.217], [-4.184, -1.937, 11.312], [-4.184, -6.834, 11.312], [-4.594, -3.488, 11.488], [-4.594, -8.385, 11.488], [-8.035, -3.246, 11.67], [-8.035, -8.143, 11.67], [-0.061, -1.706, 11.965], [-0.061, -6.602, 11.965], [-1.648, -1.459, 11.833], [-1.648, -6.356, 11.833], [-5.106, -3.717, 13.002], [-5.159, -8.678, 12.981], [-7.933, -1.336, 13.462], [-7.978, -6.202, 13.47], [-3.106, -3.846, 14.755], [-3.072, -8.738, 14.538], [-4.679, -4.101, 14.506], [-4.658, -9.024, 14.474], [-4.948, -0.772, 14.858], [-5.021, -5.661, 14.74], [-0.138, -1.012, 14.948], [-0.171, -5.918, 14.972], [-0.578, -4.371, 15.171], [-0.546, -9.248, 15.05], [-1.44, -1.899, 15.305], [-1.469, -6.816, 15.328], [-1.814, -3.437, 15.626], [-1.829, -8.38, 15.495], [-5.535, -3.227, 15.559], [-5.452, -8.116, 15.55], [-5.723, -1.675, 15.961], [-5.721, -6.562, 15.884], [-7.292, -1.324, 15.996], [-7.304, -6.29, 15.981], [-2.088, -3.547, 17.214], [-2.21, -8.676, 17.028], [-5.114, -1.427, 17.427], [-5.074, -6.189, 17.305], [-1.415, -3.717, 19.791], [-1.448, -8.452, 19.534], [-2.582, -3.951, 18.697], [-2.654, -8.881, 18.558], [-3.024, -0.63, 18.814], [-2.942, -5.523, 18.705], [-6.95, -0.753, 20.034], [-6.842, -5.66, 19.835], [-7.412, -4.535, 18.771], [-7.446, -9.601, 18.766], [-7.709, -2.157, 20.082], [-7.603, -7.055, 19.678], [-8.166, -3.672, 19.964], [-8.212, -8.522, 19.743], [-3.883, -3.069, 19.097], [-3.937, -7.959, 18.884], [-4.351, -1.543, 18.84], [-4.286, -6.402, 18.689], [-5.366, -1.004, 19.994], [-5.267, -5.88, 19.864], [-7.449, -4.726, 21.094], [-7.707, -9.43, 21.074], [-8.24, -9.351, 23.285], [-10.589, -11.079, 23.571], [-9.126, -6.717, 23.607], [-11.342, -8.446, 23.55], [-13.569, -10.224, 23.583], [-7.585, -11.996, 23.641], [-9.938, -4.003, 23.591], [-12.164, -5.777, 23.54], [-6.045, -7.503, 23.614], [-12.912, -3.145, 23.566], [-6.935, -4.855, 23.303], [-6.812, -9.774, 25.834], [-9.094, -11.562, 25.882], [-7.585, -7.11, 25.869], [-9.831, -8.887, 25.835], [-12.114, -10.67, 25.88], [-6.073, -2.661, 25.879], [-8.355, -4.447, 25.837], [-10.629, -6.225, 25.883], [-12.875, -7.998, 25.885], [-11.392, -3.551, 25.88], [-13.671, -5.335, 25.834], [-8.341, -9.337, 28.234], [-10.614, -11.118, 28.234], [-9.099, -6.666, 28.234], [-11.372, -8.447, 28.234], [-13.646, -10.228, 28.234], [-7.583, -12.008, 28.234], [-9.857, -3.995, 28.234], [-12.13, -5.776, 28.234], [-6.068, -7.556, 28.234], [-12.888, -3.105, 28.234], [-6.826, -4.885, 28.234], [-6.826, -9.782, 30.565], [-9.099, -11.563, 30.565], [-7.583, -7.111, 30.565], [-9.857, -8.892, 30.565], [-12.13, -10.673, 30.565], [-6.068, -2.66, 30.565], [-8.341, -4.44, 30.565], [-10.614, -6.221, 30.565], [-12.888, -8.002, 30.565], [-11.372, -3.55, 30.565], [-13.646, -5.331, 30.565]]}, "notes_on_the_results": {"warnings": ["The face's reconstructions come from short searches, so the film or the bare face may prefer yet another.", "By PET-MAD's energies of known phases, these two would react, by 0.25 eV an atom. This is their contact before any new phase has grown."], "why_null": "Values of work_of_adhesion_J_per_m2, work_to_part_J_per_m2, work_to_part_before_sides_relax_J_per_m2, work_to_part_by_PET_MAD_J_per_m2, given_back_as_sides_relax_J_per_m2, contact_angle_degrees, first_layer_above_highest_ceramic_atom_angstrom, first_layer_to_nearest_ceramic_atom, electron_barrier_with_HSE06_edges_eV and barrier_range_over_the_middle_atoms_eV that aren't known to be sound are left out."}, "run_times": ["search of a film's placings with PET-MAD (140 atoms): 213 s on 16 vCPUs (AMD EPYC).", "r²SCAN+rVV10 relaxation of a slab, 5 runs (44 to 140 atoms): 49 to 272 s each on 16 vCPUs (AMD EPYC, Intel Xeon).", "r²SCAN+rVV10 single point of a bare slab, 2 runs (96 atoms): 29 to 68 s each on 16 vCPUs (AMD EPYC, Intel Xeon).", "r²SCAN+rVV10 single point of a bare film in the DFT code, 2 runs (44 atoms): 57 to 150 s each on 16 vCPUs (AMD EPYC, Intel Xeon).", "r²SCAN+rVV10 single point of a joined cell, 2 runs (140 atoms): 381 to 423 s each on 16 vCPUs (Intel Xeon).", "r²SCAN+rVV10 single point of a crystal (12 atoms): 40 s on 16 vCPUs (Intel Xeon).", "HSE06 single point of a crystal (12 atoms): 16 s on 16 vCPUs (Intel Xeon).", "search of a film's placings with PET-MAD (140 atoms): 90 s on 16 vCPUs (Intel Xeon).", "r²SCAN+rVV10 relaxation of a joined cell (140 atoms): 1,262 s on 16 vCPUs (Intel Xeon).", "r²SCAN+rVV10 relaxation of a bare slab, 2 runs (96 atoms): 74 to 146 s each on 16 vCPUs (AMD EPYC).", "r²SCAN+rVV10 relaxation of a bare film in the DFT code, 2 runs (44 atoms): 297 to 777 s each on 16 vCPUs (Intel Xeon)."]}